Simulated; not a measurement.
{"formula": "MgTa2Ni9", "space_group": "P4/mmm", "property": "Bader charges", "method": {"name": "r²SCAN, with Bader's analysis of the density", "program": "our DFT code", "known_error": "In our tests on over 100 crystals, our DFT code's and VASP's mean charges of an element differed by 0.01 e in the median, and by about 0.3 e at most, in perchlorates, where our DFT code's match a calculation with all the electrons."}, "notes": ["Sites are numbered by element in the order of the structure's list, and are given only where an element's atoms differ by 0.05 e or more.", "A Bader charge is not an oxidation state: in a salt it's usually smaller, and in an alloy it also counts how the atoms share the space.", "Our own script averages the atoms' charges, and gives any maximum of the density on a bond between two like atoms of a non-metal or metalloid to those atoms.", "Electrons between the atoms, as in an electride, count as an atom's unless the density has a maximum there.", "The values leave out spin–orbit coupling."], "values": {"mean_charges_e": {"Mg": 1.59, "Ta": 1.36, "Ni": -0.48}, "charges_of_unlike_sites_e": {"Ni1": -0.56, "Ni2": -0.42, "Ni3": -0.43, "Ni4": -0.51}, "mean_basin_volumes_Å3": {"Mg": 4.9, "Ta": 12.3, "Ni": 12.6}}, "structure": {"cell": {"a": 3.632, "c": 10.818}, "sites": [["Mg", "1a", 0, 0, 0], ["Ta", "2g", 0, 0, 0.3269], ["Ni", "1c", 0.5, 0.5, 0], ["Ni", "2e", 0, 0.5, 0.5], ["Ni", "2h", 0.5, 0.5, 0.3362], ["Ni", "4i", 0, 0.5, 0.1694]], "relaxed_in": "r²SCAN", "starting_structure": "a calculated one from the Alexandria database"}, "ground_state": {"method": "r²SCAN", "program": "our DFT code", "energy_above_hull_meV_per_atom": 6, "magnetic_order": "none"}, "run_times": {"this_property": ["Our DFT code, r²SCAN single point with Bader charges (12 atoms, 588 k-points): 49 s on 4 vCPUs (AMD EPYC)."]}}